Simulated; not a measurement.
{"material": "amorphous SiO₂", "defect": "interstitial F", "method": "These results are calculated by density functional theory, in the hybrid HSE06 unless a key names another functional. The film is modelled by 6 periodic cells, with no surface, which were chosen from 12 for a low energy, a wide gap and few dangling bonds. First the learned potential PET-MAD-S 1.6 quenched them from the melt at about 80 K/ps, with springs to keep hot anions from pairing. r²SCAN then aged each by keeping whichever of over 100 local disturbances lowered it, and r²SCAN+rVV10 relaxed it to zero stress. Plain r²SCAN then relaxed its atoms once more. Each site is a random hollow of a cell. The film only relaxes about the defect, and isn't melted or annealed with it, so an impurity that was there during growth may be bonded otherwise. The search can move the defect by a bond or more, and to another place at each charge. Our plane-wave PAW DFT code relaxed each charge at fixed volume and spin, first in r²SCAN (500 eV) from distorted starts and from the neighbouring charges' structures, and then in HSE06 (450 eV) from the best of those, at the k-point (¼, ¼, ¼), with Γ too for the band edges. Spin–orbit coupling and zero-point motion are left out. Charged cells have Kumagai and Oba's correction, and vertical levels that of Gake et al., both in our own code, with the film's dielectric constants from perturbation theory in r²SCAN, at Γ in one to three of its cells.", "known_error": "In our tests, mostly on vacancies, H and main-group guests in oxides and nitrides, a site's thermodynamic level in HSE06 moved by 0.05 eV in VASP at the same structures (root mean square), by 0.2 in a cell four times as large, and by 0.2 with 60% more starts, which moved a mean of six sites by 0.1. Most hardly moved, and a few by 1 eV or more. Those starts moved HSE06's vertical levels by 0.4 eV, and formation energies in both HSE06 and r²SCAN by 0.2, apart from two sites in Si₃N₄. Where we compared them, HSE06's gaps of such cells lay from about 1.5 eV under measured ones (SiO₂ and AlN) to about 1 over (Nb₂O₅), so whether a level near an edge is in a real film's gap isn't settled.", "check_against_measurements": "In HSE06, eleven vertical levels in amorphous oxides were 0.9 eV from measured absorption, photoemission and detrapping energies (root mean square), which misses our bar of 0.6, though an absorption also has the attraction that these leave out. The error in a change was 1.2 eV, against 2.1 for predicting none. HSE06's thermodynamic levels in two silicate glasses failed against redox potentials in melts: under 80% of pairs were in order, and changes were worse than predicting none. A melt compensates each charge and these cells don't, and the errors follow the defect's charge, by about 1 eV for each unit.", "warnings": ["Some of these results are doubtful; see the notes after them."], "definitions": "A level is the Fermi level at which two relaxed charges are equal in energy, whatever barrier lies between them. A vertical level keeps the atoms of its first charge, and has no attraction between electron and hole. Each method's edges are its own highest filled and lowest empty levels of the same cell with nothing added. They can be tail states, and they and the film's own traps can lie on the miscoordinated atoms that a fast quench leaves. U is the level at which a charge gains an electron less that at which it loses one. It is given only at sites where every carrier is on or beside the defect, so its mean needn't be the difference of the mean levels. A carrier counts as spread if under about half of it lies in a sphere of 15 atoms' volume. So small a cell can't hold a shallow, hydrogen-like state. A state with no unpaired electron is spin-restricted. Each method has its own state of each charge, which is the lowest that it found, except that one with a spread carrier has to be 0.7 eV lower to count, and one with a carrier trapped elsewhere 0.5 eV. Charges that weren't tried can be lower, as the film itself can trap further carriers. A bond is any contact within 0.45 Å of the covalent radii's sum that no third atom bridges at over 80°. Formation energies have the Fermi level at the method's own valence edge, and exchange atoms with F₂ molecules. They leave out what the glass itself gained, where undoing the defect shows a gain. An atom's spin or share is that in its Voronoi cell.", "charges_tried": ["0", "−1"], "site": "5 of 6", "place_angstrom": [9.13, 7.19, 2.57], "the_host_cells_atoms_by_number_of_bonds_in_r2scan": {"O": {"2": 72}, "Si": {"4": 36}}, "structure_before_relaxing_made_from_the_r2scan_host": {"lattice_angstrom": [[11.877, -0.06, -0.297], [-0.068, 11.385, -0.465], [-0.317, -0.476, 11.243]], "positions_angstrom": {"O1": [5.76, 6.25, 10.24], "O2": [6.48, -0.36, 7.38], "O3": [9.84, 4.15, 0.96], "O4": [4.8, 6.81, 7.69], "O5": [5.25, 3.54, -0.12], "O6": [11.4, 9.49, 7.95], "O7": [1.22, 1.02, 10.57], "O8": [0.94, 4.47, 8.99], "O9": [3.06, 2.71, 9.34], "O10": [4.76, 6.53, 3.7], "O11": [6.75, 5.13, 1.15], "O12": [8.39, 1.08, 6.36], "O13": [3.46, 5.29, 9.33], "O14": [11.2, 0.19, 5.59], "O15": [4.84, 10.05, 8.8], "O16": [8.43, 9.53, -0.23], "O17": [0.31, 7.93, 6.27], "O18": [10.52, 5.15, 7.31], "O19": [1.69, 4.62, 3.09], "O20": [1.73, 10.85, 5.32], "O21": [11.64, 9.66, 3.37], "O22": [7.74, 4.56, 10.16], "O23": [7.79, 10.16, 4.8], "O24": [3.38, 1.71, 6.04], "O25": [1.14, 8.69, 1.66], "O26": [3.09, -0.08, 7.99], "O27": [7.16, 10.96, 9.42], "O28": [11.54, 10.78, 1.01], "O29": [11.13, 3.67, 3.34], "O30": [5.88, 9.14, 3.41], "O31": [1.48, 3.14, 5.09], "O32": [8.21, 7.13, 0.59], "O33": [2.55, 6.49, 1.58], "O34": [5.38, 1.32, 9.15], "O35": [4.0, 4.14, 4.92], "O36": [0.9, 0.68, 3.74], "O37": [10.39, 8.42, 1.27], "O38": [9.08, 2.22, 2.79], "O39": [0.43, 2.06, 1.6], "O40": [10.5, 5.2, 9.89], "O41": [5.85, 4.47, 8.34], "O42": [8.43, 3.48, 5.41], "O43": [0.14, 6.98, 8.76], "O44": [8.76, 6.06, 5.4], "O45": [2.18, 11.55, 1.0], "O46": [9.72, 10.61, 9.69], "O47": [0.37, 5.49, 5.24], "O48": [2.37, 10.06, 9.78], "O49": [11.27, 2.87, 10.47], "O50": [2.61, 6.65, 6.09], "O51": [4.87, 4.12, 2.52], "O52": [2.78, 4.05, 7.15], "O53": [8.74, 4.79, 3.16], "O54": [9.83, 7.63, 7.18], "O55": [2.08, 3.88, 0.6], "O56": [8.58, 0.67, 0.89], "O57": [3.46, 8.61, 2.96], "O58": [8.94, 10.24, 7.17], "O59": [8.21, 9.15, 2.38], "O60": [2.93, 8.65, 7.65], "O61": [7.23, 0.16, 3.11], "O62": [4.5, 8.36, 5.51], "O63": [6.49, 4.88, 4.53], "O64": [12.04, 5.45, 0.88], "O65": [10.86, 0.6, 8.24], "O66": [10.53, 2.55, 6.63], "O67": [8.22, 3.13, 7.99], "O68": [8.02, 5.79, 7.86], "O69": [1.38, 7.4, 3.87], "O70": [1.12, 1.52, 7.31], "O71": [4.06, 1.26, -0.15], "O72": [6.72, 2.42, 1.75], "Si73": [2.38, 0.64, 6.76], "Si74": [1.17, 6.89, 5.38], "Si75": [8.08, 4.83, 4.62], "Si76": [5.0, 4.93, 3.92], "Si77": [8.91, 2.57, 6.63], "Si78": [0.38, 11.02, 4.43], "Si79": [1.68, 5.13, 1.58], "Si80": [2.34, -0.01, 11.17], "Si81": [4.96, 5.73, 8.9], "Si82": [11.41, 1.22, 6.86], "Si83": [0.97, 2.71, 0.21], "Si84": [2.16, 7.78, 2.51], "Si85": [0.64, 4.23, 4.26], "Si86": [2.52, 4.12, 8.73], "Si87": [3.27, 9.99, 8.44], "Si88": [7.87, 1.35, 2.16], "Si89": [11.62, 9.34, 1.76], "Si90": [11.41, 7.98, 7.39], "Si91": [5.91, 3.77, 1.33], "Si92": [10.19, 10.55, 8.15], "Si93": [8.62, 11.03, -0.79], "Si94": [7.47, 4.44, 8.57], "Si95": [5.99, -0.18, 8.91], "Si96": [4.7, 8.15, 3.91], "Si97": [9.28, 6.15, 6.92], "Si98": [3.75, 7.59, 6.74], "Si99": [-0.37, 5.43, 8.9], "Si100": [9.73, 3.69, 2.53], "Si101": [0.83, 0.6, 2.14], "Si102": [4.27, 1.99, 10.14], "Si103": [7.25, 6.03, -0.09], "Si104": [7.87, 10.96, 6.2], "Si105": [8.8, 8.56, 1.0], "Si106": [10.65, 4.21, 11.17], "Si107": [7.23, 10.04, 3.3], "Si108": [2.95, 3.27, 5.77], "F109": [9.13, 7.19, 2.57]}}, "gap_in_hse06_ev": 7.45, "gap_in_r2scan_ev": 6.3, "levels": [{"charges": "0/−1", "above_valence_edge_in_hse06_ev": 3.27, "below_conduction_edge_in_hse06_ev": 4.18, "above_valence_edge_in_r2scan_ev": 2.33, "notes_on_hse06": ["Here a carrier lies mainly on the film's atoms beyond the defect's first neighbours at charge 0, in a trap that the film has anyway or that the defect made."]}], "vertical_levels": [{"from_charge": "−1", "to_charge": "0", "above_valence_edge_in_hse06_ev": 0.92, "below_conduction_edge_in_hse06_ev": 6.53}], "states_in_hse06": [{"charge": "0", "unpaired_electrons": 1, "carriers": "some trapped elsewhere in the film", "lowest_of_the_charges_tried_at_fermi_levels": "below 3.27 eV", "formation_energy_in_hse06_ev": -0.6, "formation_energy_in_r2scan_ev": -0.75, "bonds_of_the_added_F": "Si at 1.57 Å", "atoms_with_most_spin": [{"atom": "O61", "spin": 0.93, "from_the_added_atom_angstrom": 4.7, "bonds": "Si at 1.65 Å"}], "other_minima": [{"uncorrected_energy_over_this_in_hse06_ev": 1.27, "unpaired_electrons": 1, "carriers": "on or beside the defect"}], "unpaired_electrons_tried_in_either_method": [1], "starts": {"HSE06": 2, "r²SCAN": 25}, "largest_force_ev_per_angstrom": 0.028, "relaxed_positions_of_atoms_that_moved_over_0.15_angstrom": {"O2": [6.33, -0.52, 7.41], "O3": [9.85, 4.51, 0.96], "O10": [4.34, 6.22, 3.89], "O11": [6.61, 5.3, 1.11], "O12": [8.22, 0.89, 6.4], "O14": [11.06, 0.09, 5.52], "O15": [4.74, 10.08, 8.91], "O18": [10.64, 5.03, 7.41], "O20": [1.58, 10.72, 5.41], "O23": [7.55, 9.99, 4.8], "O24": [3.2, 1.56, 6.1], "O26": [2.89, -0.11, 8.11], "O29": [11.15, 3.93, 3.29], "O30": [6.21, 8.08, 3.59], "O35": [4.03, 3.77, 4.92], "O38": [9.36, 2.35, 2.49], "O40": [10.64, 5.35, 9.94], "O42": [8.09, 3.1, 5.16], "O44": [8.8, 5.56, 5.57], "O49": [11.28, 2.96, 10.61], "O54": [9.89, 7.48, 7.0], "O57": [3.7, 8.52, 2.9], "O58": [8.79, 10.06, 7.15], "O59": [8.11, 9.2, 2.24], "O61": [7.33, 0.61, 3.11], "O64": [12.16, 5.55, 0.93], "O65": [10.62, 0.56, 8.12], "O66": [10.31, 2.45, 6.43], "O67": [8.12, 3.13, 7.82], "O68": [8.16, 5.78, 8.03], "O69": [1.57, 7.46, 3.89], "O70": [0.91, 1.46, 7.28], "O72": [6.96, 2.65, 1.52], "Si73": [2.18, 0.54, 6.83], "Si75": [7.95, 4.6, 4.61], "Si76": [4.91, 4.71, 3.97], "Si77": [8.68, 2.41, 6.48], "Si82": [11.21, 1.16, 6.75], "Si88": [8.05, 1.57, 1.98], "Si92": [10.06, 10.48, 8.06], "Si96": [4.69, 7.8, 3.98], "Si97": [9.37, 5.96, 6.99], "Si100": [9.78, 3.9, 2.46], "Si104": [7.69, 10.77, 6.19], "Si106": [10.75, 4.38, 11.21], "Si107": [7.63, 8.8, 3.73], "Si108": [2.86, 3.12, 5.8], "F109": [8.71, 7.78, 4.23]}}, {"charge": "−1", "unpaired_electrons": 0, "lowest_of_the_charges_tried_at_fermi_levels": "above 3.27 eV", "formation_energy_in_hse06_ev": 2.67, "formation_energy_in_r2scan_ev": 1.58, "correction_included_in_hse06_ev": 0.37, "bonds_of_the_added_F": "Si at 1.65 Å", "unpaired_electrons_tried_in_either_method": [0], "starts": {"HSE06": 1, "r²SCAN": 13}, "largest_force_ev_per_angstrom": 0.03, "relaxed_positions_of_atoms_that_moved_over_0.15_angstrom": {"O1": [5.86, 6.25, 10.1], "O11": [6.8, 5.21, 1.03], "O16": [8.34, 9.41, -0.05], "O22": [7.7, 4.38, 10.04], "O23": [7.64, 10.13, 4.87], "O27": [7.12, 10.82, 9.52], "O32": [8.52, 7.05, 0.15], "O37": [10.34, 8.29, 1.46], "O44": [8.89, 5.97, 5.36], "O46": [9.64, 10.48, 9.75], "O51": [5.01, 4.19, 2.55], "O59": [8.43, 9.65, 2.36], "O61": [7.13, 0.35, 3.25], "O67": [8.14, 3.03, 7.9], "Si93": [8.55, 10.86, -0.65], "Si103": [7.39, 6.03, -0.24], "Si105": [8.69, 8.36, 1.25], "F109": [7.9, 7.42, 2.34]}}], "notes_on_the_results": {"warnings": ["HSE06 often shares a hole between two O in silica, as at five of our six sites of Al there, where spin resonance finds it on one."]}}